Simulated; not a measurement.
{"pair": "Mn–Co", "atomic_numbers": [25, 27], "series": ["Short-range repulsion between Mn and another atom", "Short-range repulsion between Co and another atom"], "about": "The energy of two neutral atoms as they're pushed together, over that of the separate atoms in the same method. It sets how an ion scatters and slows in plasma etching, sputtering and implantation. Each value is that of the lowest electronic state found with the nuclei at rest. A real collision can be too fast to stay in that state, and can eject electrons, and in a solid the neighbours change the last few eV.", "method": "All-electron calculations in PySCF, spin-unrestricted, with scalar relativity (spin-free X2C), Gaussian nuclei, density fitting and no spin–orbit coupling. The basis is Dyall's uncontracted all-electron triple-zeta one, to which we added even-tempered diffuse functions, and d and f functions in its gaps. It has no counterpoise correction. Of the functionals, r²SCAN is the main one, and only ωB97M-V has a term for dispersion.", "search": "At each distance r²SCAN searched the spins and the numbers of filled σ, π, δ and φ orbitals, in the like double-zeta basis, with real orbitals and the symmetry C2v. It moved one electron at a time, tried the neighbouring distances' configurations and orbitals, and tried opposite spins on the two atoms. The other methods ranked up to twelve of its configurations within 2 eV of its lowest, in that basis. Its own lowest few and each of theirs were then run in the triple-zeta basis, where each method gives its lowest. They all start from r²SCAN's orbitals, so they can miss a state that it puts higher or lacks, as where Hartree–Fock would part the two spins further, or slide into another of the same symmetry. No solution's stability was tested, so one may be a saddle point, and too high. For each free atom, up to eight within 2 eV were run in every method. A d-block atom was also run from every high-spin filling of its s and d orbitals, and of their hybrids. Under about 100 eV, Hartree–Fock then made a like search of its own for the pair, and gives the lower of its two results. MP2 and CCSD(T) weren't run on that search's states.", "correlated_methods": "CCSD(T) is unrestricted MP2 in the triple-zeta basis, plus the difference between CCSD(T) and MP2 in the double-zeta one, without its highest empty orbitals. For the pair it's the lowest over the configurations that are lowest in r²SCAN, ωB97M-V or MP2. A run with an amplitude over 0.6 has broken down, and isn't counted, for the pair or for an atom. CCSD(T) also needs the same Hartree–Fock determinant in both bases. So under 100 eV it isn't given where a jump in the difference between their MP2 correlation energies suggests otherwise, as at about 0.2% of points. MP2 and CCSD(T) correlate the outer 32 of the 52 electrons, and are given only at distances where a gap still lies between those and the rest. In MP2 tests of four heavy pairs that freeze shallow shells, that raised the repulsion by up to 4% at 20 to 110 eV, and by up to 16% at a few eV.", "formulas": "ZBL, Kr–C and Molière aren't calculations of this pair. They're the general screened Coulomb formulas that simulators of sputtering and implantation use, with the last two on Firsov's screening length, as in SDTrimSP's manual (Mutzke et al., report IPP 2019-02).", "numerical_checks": "A sample of 89 pairs was searched again, about twice as widely. Atoms with open d shells are the hardest to search, and there is one such atom in 39 of those pairs, and two in 14. Of the sample's 1845 distances, the second search was over 0.05 eV lower at 5 (at worst by 0.08 eV, for Mg–La at 2.2 Å, or 4% of its energy of 2.11 eV), and the first at 4 (at worst by 0.12 eV, for Br–Zr at 2 Å, or 7.1% of its energy of -1.67 eV). At 24 test geometries of 12 pairs, a much finer grid, exact integrals on the same density, and dropping fewer nearly dependent functions each moved r²SCAN's repulsion by at most 0.004 eV, and at most 0.7%.", "lab_check": "This sort of pair hasn't been checked against measurements, which we have only for pairs of noble gases. Pairs of noble gases missed our check against 26 curves of 14 pairs, which were fitted to the scattering of fast beams between 1954 and 1974, and mostly come from one review (Leonas, Sov. Phys. Usp. 15, 266 (1973)). At the middles of those curves, from 0.4 to 78 eV, r²SCAN's closest approach is off by a mean 5.4% (the mark was 5%, the signed mean is +3.7% and the worst 13%), CCSD(T)'s by 5.4% and the ZBL formula's by 9.7%. In its changes between pairs, of a mean 0.61 Å, r²SCAN is off by 21% (the mark was a third), with the right sign in 219 of the 222 over 0.1 Å.", "doubts": ["CCSD(T) puts the free Co atom's configuration that is lowest in r²SCAN 0.6 eV over another. So the two methods' curves end in unlike atoms, and r²SCAN's last few eV are less sure, as are the formulas' errors against them.", "Some of these results are doubtful; see the notes after them."], "free_atoms_in_r²SCAN": {"Mn": {"spin": 5, "highest_filled_level_eV": -4.55}, "Co": {"spin": 3, "highest_filled_level_eV": -4.22}}, "energies_eV": [{"distance_Å": 0.25, "r²SCAN": 7364.0, "LDA": 7346.2, "PBE0": 7359.9, "ωB97M-V": 7364.6, "Hartree–Fock": 7368.2, "MP2": 7366.6, "CCSD(T)": 7366.4, "ZBL": 7449.1, "Kr–C": 7529.3, "Molière": 7463.3}, {"distance_Å": 0.3, "r²SCAN": 4734.6, "LDA": 4719.9, "PBE0": 4731.7, "ωB97M-V": 4735.5, "Hartree–Fock": 4739.2, "MP2": 4736.9, "CCSD(T)": 4736.8, "ZBL": 4863.8, "Kr–C": 4969.1, "Molière": 5075.9}, {"distance_Å": 0.35, "r²SCAN": 3214.8, "LDA": 3202.1, "PBE0": 3212.9, "ωB97M-V": 3216.2, "Hartree–Fock": 3221.3, "MP2": 3217.2, "CCSD(T)": 3217.4, "ZBL": 3312.3, "Kr–C": 3413.3, "Molière": 3613.9}, {"distance_Å": 0.4, "r²SCAN": 2281.0, "LDA": 2270.8, "PBE0": 2279.8, "ωB97M-V": 2282.8, "Hartree–Fock": 2287.6, "MP2": 2283.9, "CCSD(T)": 2284.4, "ZBL": 2331.2, "Kr–C": 2416.8, "Molière": 2658.5}, {"distance_Å": 0.45, "r²SCAN": 1598.6, "LDA": 1589.8, "PBE0": 1597.0, "ωB97M-V": 1599.4, "Hartree–Fock": 1603.3, "MP2": 1599.4, "CCSD(T)": 1600.0, "ZBL": 1684.8, "Kr–C": 1753.1, "Molière": 2002.8}, {"distance_Å": 0.5, "r²SCAN": 1111.2, "LDA": 1104.3, "PBE0": 1110.1, "ωB97M-V": 1112.2, "Hartree–Fock": 1115.1, "MP2": 1111.4, "CCSD(T)": 1112.1, "ZBL": 1244.4, "Kr–C": 1297.4, "Molière": 1535.8}, {"distance_Å": 0.6, "r²SCAN": 563.6, "LDA": 558.7, "PBE0": 563.4, "ωB97M-V": 565.3, "Hartree–Fock": 568.0, "MP2": 563.7, "CCSD(T)": 565.0, "ZBL": 714.7, "Kr–C": 745.9, "Molière": 937.6}, {"distance_Å": 0.7, "r²SCAN": 305.0, "LDA": 301.0, "PBE0": 305.1, "ωB97M-V": 306.7, "Hartree–Fock": 310.7, "MP2": 304.8, "CCSD(T)": 306.6, "ZBL": 432.5, "Kr–C": 451.1, "Molière": 592.3}, {"distance_Å": 0.8, "r²SCAN": 174.2, "LDA": 170.7, "PBE0": 174.8, "ωB97M-V": 176.1, "Hartree–Fock": 181.9, "MP2": 173.3, "CCSD(T)": 176.0, "ZBL": 272.0, "Kr–C": 283.6, "Molière": 382.8}, {"distance_Å": 0.9, "r²SCAN": 101.4, "LDA": 97.81, "PBE0": 102.2, "ωB97M-V": 103.3, "Hartree–Fock": 111.1, "MP2": 99.65, "CCSD(T)": 103.4, "ZBL": 176.2, "Kr–C": 183.7, "Molière": 251.7}, {"distance_Å": 1.0, "r²SCAN": 58.45, "LDA": 54.78, "PBE0": 59.46, "ωB97M-V": 60.31, "Hartree–Fock": 69.64, "MP2": 55.46, "CCSD(T)": 60.25, "ZBL": 117.0, "Kr–C": 121.7, "Molière": 167.6}, {"distance_Å": 1.1, "r²SCAN": 33.2, "LDA": 29.54, "PBE0": 34.5, "ωB97M-V": 35.22, "Hartree–Fock": 45.79, "MP2": 29.04, "CCSD(T)": 34.94, "ZBL": 79.23, "Kr–C": 82.11, "Molière": 112.7}, {"distance_Å": 1.2, "r²SCAN": 18.91, "LDA": 15.02, "PBE0": 20.48, "ωB97M-V": 21.12, "Hartree–Fock": 32.48, "MP2": 13.55, "CCSD(T)": 20.57, "ZBL": 54.65, "Kr–C": 56.17, "Molière": 76.45}, {"distance_Å": 1.3, "r²SCAN": 11.06, "LDA": 7.192, "PBE0": 12.85, "ωB97M-V": 13.47, "Hartree–Fock": 24.05, "MP2": 4.348, "CCSD(T)": 12.65, "ZBL": 38.31, "Kr–C": 38.85, "Molière": 52.22}, {"distance_Å": 1.4, "r²SCAN": 6.014, "LDA": 2.558, "PBE0": 7.857, "ωB97M-V": 8.658, "Hartree–Fock": 17.46, "MP2": -0.846, "CCSD(T)": 8.106, "ZBL": 27.25, "Kr–C": 27.1, "Molière": 35.89}, {"distance_Å": 1.5, "r²SCAN": 3.092, "LDA": -0.232, "PBE0": 4.937, "ωB97M-V": 5.724, "Hartree–Fock": 12.7, "MP2": -0.776, "CCSD(T)": 4.962, "ZBL": 19.64, "Kr–C": 19.05, "Molière": 24.79}, {"distance_Å": 1.6, "r²SCAN": 1.496, "LDA": -1.694, "PBE0": 3.261, "ωB97M-V": 4.025, "Hartree–Fock": 9.485, "MP2": 0.413, "CCSD(T)": 3.224, "ZBL": 14.34, "Kr–C": 13.46, "Molière": 17.19}, {"distance_Å": 1.8, "r²SCAN": -0.401, "LDA": -2.6, "PBE0": 0.909, "ωB97M-V": 1.561, "Hartree–Fock": 5.71, "MP2": 1.996, "CCSD(T)": 1.551, "ZBL": 7.906, "Kr–C": 6.822, "Molière": 8.37}, {"distance_Å": 2.0, "r²SCAN": -1.068, "LDA": -2.96, "PBE0": 0.082, "ωB97M-V": 0.752, "Hartree–Fock": 3.505, "MP2": 0.186, "CCSD(T)": 0.659, "ZBL": 4.531, "Kr–C": 3.507, "Molière": 4.125}], "closest_approach": {"about": "The turning point of a head-on collision with that energy in the centre-of-mass frame, by interpolating each method's energies.", "values": [{"energy_eV": 1, "distance_Å": {"r²SCAN": 1.638, "LDA": 1.448, "PBE0": 1.788, "ωB97M-V": 1.916, "MP2": 1.931, "CCSD(T)": 1.906, "ZBL": 2.603, "Kr–C": 2.386, "Molière": 2.409}, "formulas'_errors_in_%_of_r²SCAN's_distance": {"ZBL": 58.9, "Kr–C": 45.6, "Molière": 47.0}, "of_the_methods_but_Hartree–Fock": {"spread_in_%_of_r²SCAN's_distance": 29.4, "against_ZBL": "all stop the atoms closer together"}}, {"energy_eV": 3, "distance_Å": {"r²SCAN": 1.504, "LDA": 1.388, "PBE0": 1.617, "ωB97M-V": 1.665, "MP2": 1.315, "CCSD(T)": 1.618, "ZBL": 2.156, "Kr–C": 2.047, "Molière": 2.091}, "formulas'_errors_in_%_of_r²SCAN's_distance": {"ZBL": 43.3, "Kr–C": 36.1, "Molière": 39.0}, "of_the_methods_but_Hartree–Fock": {"spread_in_%_of_r²SCAN's_distance": 23.2, "against_ZBL": "all stop the atoms closer together"}}, {"energy_eV": 10, "distance_Å": {"r²SCAN": 1.318, "LDA": 1.257, "PBE0": 1.351, "ωB97M-V": 1.367, "Hartree–Fock": 1.581, "MP2": 1.233, "CCSD(T)": 1.353, "ZBL": 1.719, "Kr–C": 1.687, "Molière": 1.75}, "formulas'_errors_in_%_of_r²SCAN's_distance": {"ZBL": 30.5, "Kr–C": 28.0, "Molière": 32.8}, "of_the_methods_but_Hartree–Fock": {"spread_in_%_of_r²SCAN's_distance": 10.1, "against_ZBL": "all stop the atoms closer together"}}, {"energy_eV": 30, "distance_Å": {"r²SCAN": 1.118, "LDA": 1.098, "PBE0": 1.126, "ωB97M-V": 1.131, "Hartree–Fock": 1.226, "MP2": 1.095, "CCSD(T)": 1.128, "ZBL": 1.371, "Kr–C": 1.372, "Molière": 1.448}, "formulas'_errors_in_%_of_r²SCAN's_distance": {"ZBL": 22.7, "Kr–C": 22.7, "Molière": 29.5}, "of_the_methods_but_Hartree–Fock": {"spread_in_%_of_r²SCAN's_distance": 3.2, "against_ZBL": "all stop the atoms closer together"}}, {"energy_eV": 100, "distance_Å": {"r²SCAN": 0.903, "LDA": 0.896, "PBE0": 0.904, "ωB97M-V": 0.906, "Hartree–Fock": 0.922, "MP2": 0.899, "CCSD(T)": 0.906, "ZBL": 1.04, "Kr–C": 1.049, "Molière": 1.131}, "formulas'_errors_in_%_of_r²SCAN's_distance": {"ZBL": 15.2, "Kr–C": 16.3, "Molière": 25.3}, "of_the_methods_but_Hartree–Fock": {"spread_in_%_of_r²SCAN's_distance": 1.1, "against_ZBL": "all stop the atoms closer together"}}, {"energy_eV": 300, "distance_Å": {"r²SCAN": 0.703, "LDA": 0.701, "PBE0": 0.703, "ωB97M-V": 0.704, "Hartree–Fock": 0.706, "MP2": 0.703, "CCSD(T)": 0.704, "ZBL": 0.778, "Kr–C": 0.788, "Molière": 0.858}, "formulas'_errors_in_%_of_r²SCAN's_distance": {"ZBL": 10.7, "Kr–C": 12.1, "Molière": 22.0}, "of_the_methods_but_Hartree–Fock": {"spread_in_%_of_r²SCAN's_distance": 0.5, "against_ZBL": "all stop the atoms closer together"}}, {"energy_eV": 1000, "distance_Å": {"r²SCAN": 0.515, "LDA": 0.514, "PBE0": 0.515, "ωB97M-V": 0.515, "Hartree–Fock": 0.515, "MP2": 0.515, "CCSD(T)": 0.515, "ZBL": 0.538, "Kr–C": 0.546, "Molière": 0.586}, "formulas'_errors_in_%_of_r²SCAN's_distance": {"ZBL": 4.5, "Kr–C": 6.0, "Molière": 13.9}, "of_the_methods_but_Hartree–Fock": {"spread_in_%_of_r²SCAN's_distance": 0.2, "against_ZBL": "all stop the atoms closer together"}}, {"energy_eV": 3000, "distance_Å": {"r²SCAN": 0.3597, "LDA": 0.3592, "PBE0": 0.3597, "ωB97M-V": 0.3598, "Hartree–Fock": 0.3601, "MP2": 0.3599, "CCSD(T)": 0.3599, "ZBL": 0.3637, "Kr–C": 0.3682, "Molière": 0.3798}, "formulas'_errors_in_%_of_r²SCAN's_distance": {"ZBL": 1.1, "Kr–C": 2.4, "Molière": 5.6}, "of_the_methods_but_Hartree–Fock": {"spread_in_%_of_r²SCAN's_distance": 0.2, "against_ZBL": "all stop the atoms closer together"}}]}, "momentum_transfer_cross_section": {"about": "The classical scattering integral of 1 − cos θ over the impact area, at that energy in the centre-of-mass frame, by our own quadrature. A calculated curve counts only where it's positive, so the pair's attraction is left out. The nuclear stopping is the energy that the moving atom loses to one at rest, integrated over the impact area, and so is that area times half its loss in a head-on collision. It's for the elements' mean masses, and leaves out electronic stopping.", "values": [{"energy_eV": 100, "area_Å²": {"r²SCAN": 2.94, "LDA": 2.9, "PBE0": 2.94, "MP2": 2.93, "ZBL": 4.03, "Kr–C": 4.1, "Molière": 4.69}, "formulas'_errors_in_%_of_r²SCAN's_area": {"ZBL": 37.2, "Kr–C": 39.6, "Molière": 59.8}, "nuclear_stopping": {"Mn on Co": {"energy_in_the_laboratory_eV": 193, "eV_Å²": {"r²SCAN": 283.0, "ZBL": 389.0}}, "Co on Mn": {"energy_in_the_laboratory_eV": 207, "eV_Å²": {"r²SCAN": 304.0, "ZBL": 417.0}}}}, {"energy_eV": 300, "area_Å²": {"r²SCAN": 1.85, "LDA": 1.85, "PBE0": 1.85, "MP2": 1.86, "ZBL": 2.33, "Kr–C": 2.39, "Molière": 2.82}, "formulas'_errors_in_%_of_r²SCAN's_area": {"ZBL": 25.7, "Kr–C": 28.8, "Molière": 52.0}, "nuclear_stopping": {"Mn on Co": {"energy_in_the_laboratory_eV": 580, "eV_Å²": {"r²SCAN": 537.0, "ZBL": 675.0}}, "Co on Mn": {"energy_in_the_laboratory_eV": 622, "eV_Å²": {"r²SCAN": 576.0, "ZBL": 724.0}}}}, {"energy_eV": 1000, "area_Å²": {"r²SCAN": 1.02, "LDA": 1.02, "PBE0": 1.02, "MP2": 1.02, "ZBL": 1.17, "Kr–C": 1.2, "Molière": 1.41}, "formulas'_errors_in_%_of_r²SCAN's_area": {"ZBL": 14.4, "Kr–C": 17.6, "Molière": 38.5}, "nuclear_stopping": {"Mn on Co": {"energy_in_the_laboratory_eV": 1932, "eV_Å²": {"r²SCAN": 983.0, "ZBL": 1120.0}}, "Co on Mn": {"energy_in_the_laboratory_eV": 2073, "eV_Å²": {"r²SCAN": 1050.0, "ZBL": 1210.0}}}}, {"energy_eV": 3000, "area_Å²": {"r²SCAN": 0.541, "LDA": 0.539, "PBE0": 0.54, "MP2": 0.542, "ZBL": 0.56, "Kr–C": 0.576, "Molière": 0.641}, "formulas'_errors_in_%_of_r²SCAN's_area": {"ZBL": 3.5, "Kr–C": 6.5, "Molière": 18.5}, "nuclear_stopping": {"Mn on Co": {"energy_in_the_laboratory_eV": 5797, "eV_Å²": {"r²SCAN": 1570.0, "ZBL": 1620.0}}, "Co on Mn": {"energy_in_the_laboratory_eV": 6218, "eV_Å²": {"r²SCAN": 1680.0, "ZBL": 1740.0}}}}]}, "electronic_states": {"about": "In r²SCAN. The screening is the energy as a share of the bare nuclei's repulsion. The spin is the excess of electrons with one spin over those with the other, or 2S. Where S² is well over S(S + 1), the determinant mixes several spin states, and its spin needn't be the true ground state's. Other methods' spins are given where their lowest configuration's differs. A dipole is positive if the second atom's end is. The next configuration's energy is over the lowest's, and is given only where one that was run lies within 1 eV. It has to differ in its numbers of σ, π, δ or φ electrons, or of doubly filled orbitals.", "values": [{"distance_Å": 0.25, "screening": 0.189, "electrons": "22 σ, 24 π, 6 δ", "spin": 4, "S²": 6.0, "highest_filled_level_eV": -5.01, "dipole_D": -0.29, "spin_in_other_methods": {"LDA": 2, "ωB97M-V": 2, "MP2": 2, "CCSD(T)": 2}, "next_configuration_eV": 0.13, "starts_tried": 17}, {"distance_Å": 0.3, "screening": 0.146, "electrons": "23 σ, 24 π, 5 δ", "spin": 2, "S²": 2.01, "highest_filled_level_eV": -4.97, "dipole_D": -0.22, "next_configuration_eV": 0.57, "starts_tried": 20}, {"distance_Å": 0.35, "screening": 0.116, "electrons": "23 σ, 24 π, 5 δ", "spin": 2, "S²": 2.02, "highest_filled_level_eV": -3.71, "dipole_D": -1.8, "spin_in_other_methods": {"Hartree–Fock": 0, "MP2": 0, "CCSD(T)": 0}, "next_configuration_eV": 0.68, "starts_tried": 16}, {"distance_Å": 0.4, "screening": 0.0939, "electrons": "23 σ, 24 π, 5 δ", "spin": 2, "S²": 2.01, "highest_filled_level_eV": -5.24, "dipole_D": -2.49, "starts_tried": 20}, {"distance_Å": 0.45, "screening": 0.074, "electrons": "24 σ, 24 π, 4 δ", "spin": 0, "S²": 0.0, "highest_filled_level_eV": -5.55, "dipole_D": -1.26, "next_configuration_eV": 1.0, "starts_tried": 14}, {"distance_Å": 0.5, "screening": 0.0572, "electrons": "24 σ, 24 π, 4 δ", "spin": 0, "S²": 0.0, "highest_filled_level_eV": -5.21, "dipole_D": -1.32, "next_configuration_eV": 0.11, "starts_tried": 17}, {"distance_Å": 0.6, "screening": 0.0348, "electrons": "25 σ, 22 π, 5 δ", "spin": 4, "S²": 6.0, "highest_filled_level_eV": -4.54, "dipole_D": -0.4, "next_configuration_eV": 0.02, "starts_tried": 25}, {"distance_Å": 0.7, "screening": 0.022, "electrons": "24 σ, 22 π, 6 δ", "spin": 4, "S²": 6.03, "highest_filled_level_eV": -4.3, "dipole_D": -1.5, "next_configuration_eV": 0.7, "starts_tried": 26}, {"distance_Å": 0.8, "screening": 0.0143, "electrons": "24 σ, 22 π, 6 δ", "spin": 4, "S²": 6.03, "highest_filled_level_eV": -4.42, "dipole_D": -1.62, "next_configuration_eV": 0.36, "starts_tried": 26}, {"distance_Å": 0.9, "screening": 0.00939, "electrons": "24 σ, 21 π, 7 δ", "spin": 2, "S²": 2.18, "highest_filled_level_eV": -3.53, "dipole_D": -1.35, "spin_in_other_methods": {"MP2": 4}, "next_configuration_eV": 0.21, "starts_tried": 23}, {"distance_Å": 1.0, "screening": 0.00601, "electrons": "25 σ, 20 π, 7 δ", "spin": 2, "S²": 2.01, "highest_filled_level_eV": -3.6, "dipole_D": -0.18, "next_configuration_eV": 0.02, "starts_tried": 21}, {"distance_Å": 1.1, "screening": 0.00376, "electrons": "25 σ, 20 π, 7 δ", "spin": 2, "S²": 2.01, "highest_filled_level_eV": -3.68, "dipole_D": -0.26, "next_configuration_eV": 0.24, "starts_tried": 23}, {"distance_Å": 1.2, "screening": 0.00234, "electrons": "25 σ, 20 π, 7 δ", "spin": 2, "S²": 2.01, "highest_filled_level_eV": -3.74, "dipole_D": -0.29, "spin_in_other_methods": {"LDA": 0, "MP2": 0}, "next_configuration_eV": 0.33, "starts_tried": 43}, {"distance_Å": 1.3, "screening": 0.00148, "electrons": "25 σ, 20 π, 7 δ", "spin": 2, "S²": 2.02, "highest_filled_level_eV": -3.77, "dipole_D": -0.33, "spin_in_other_methods": {"LDA": 0, "Hartree–Fock": 4, "MP2": 0, "CCSD(T)": 0}, "next_configuration_eV": 0.1, "starts_tried": 45}, {"distance_Å": 1.4, "screening": 0.000866, "electrons": "24 σ, 22 π, 6 δ", "spin": 4, "S²": 6.07, "highest_filled_level_eV": -3.16, "dipole_D": -0.72, "spin_in_other_methods": {"MP2": 0}, "next_configuration_eV": 0.38, "starts_tried": 34}, {"distance_Å": 1.5, "screening": 0.000477, "electrons": "24 σ, 22 π, 6 δ", "spin": 4, "S²": 6.11, "highest_filled_level_eV": -3.49, "dipole_D": -0.54, "spin_in_other_methods": {"MP2": 2}, "next_configuration_eV": 0.45, "starts_tried": 35}, {"distance_Å": 1.6, "screening": 0.000246, "electrons": "24 σ, 22 π, 6 δ", "spin": 4, "S²": 6.18, "highest_filled_level_eV": -3.75, "dipole_D": -0.43, "spin_in_other_methods": {"MP2": 2}, "next_configuration_eV": 0.39, "starts_tried": 40}, {"distance_Å": 1.8, "screening": -7.43e-05, "electrons": "25 σ, 22 π, 5 δ", "spin": 6, "S²": 12.12, "highest_filled_level_eV": -3.96, "dipole_D": -0.67, "spin_in_other_methods": {"LDA": 4, "Hartree–Fock": 4, "MP2": 4}, "next_configuration_eV": 0.59, "starts_tried": 45}, {"distance_Å": 2.0, "screening": -0.00022, "electrons": "25 σ, 22 π, 5 δ", "spin": 6, "S²": 12.18, "highest_filled_level_eV": -3.72, "dipole_D": -0.69, "spin_in_other_methods": {"PBE0": 8, "Hartree–Fock": 8, "MP2": 8, "CCSD(T)": 8}, "next_configuration_eV": 0.17, "starts_tried": 40}]}, "convergence_with_the_basis": [{"distance_Å": 0.35, "r²SCAN_eV": {"double_zeta": 3278.5, "triple_zeta": 3214.8, "quadruple_zeta": 3212.2}, "triple_over_quadruple_in_%": 0.1}, {"distance_Å": 0.7, "r²SCAN_eV": {"double_zeta": 314.0, "triple_zeta": 305.0, "quadruple_zeta": 304.0}, "triple_over_quadruple_in_%": 0.3}, {"distance_Å": 1.1, "r²SCAN_eV": {"double_zeta": 34.05, "triple_zeta": 33.2, "quadruple_zeta": 33.17}, "triple_over_quadruple_in_%": 0.1}, {"distance_Å": 1.5, "r²SCAN_eV": {"double_zeta": 3.176, "triple_zeta": 3.092, "quadruple_zeta": 3.09}, "triple_over_quadruple_in_%": 0.1}], "against_VASP": {"about": "How close VASP's PAW files can come. These are other runs than those above: r²SCAN without spin and with Fermi smearing of 0.3 eV, for the pair and its atoms, so that both codes treat spin and occupations alike. The values are free energies. VASP had its PBE-made files, a cubic box of 11 Å and the stated cutoff. Its error is against PySCF with all electrons, and includes those of its frozen cores, its overlapping spheres, its cutoff and its box, and that of PySCF's basis. The box's reached 3.5% in tests with Cs, at 3 eV. VASP's error is given as a percentage only where the all-electron repulsion is over 3 eV. A null is a run that didn't converge or finish, as VASP's may not where its spheres overlap far.", "values": [{"distance_Å": 0.9, "all_electrons_eV": 94.83, "VASP_eV": {"Mn and Co at 400 eV": 27.86, "Mn_pv and Co_pv at 400 eV": 111.1, "Mn_sv_GW and Co_sv_GW at 900 eV": 151.1}, "error_in_%": {"Mn and Co at 400 eV": -70.6, "Mn_pv and Co_pv at 400 eV": 17.2, "Mn_sv_GW and Co_sv_GW at 900 eV": 59.3}}, {"distance_Å": 1.0, "all_electrons_eV": 51.79, "VASP_eV": {"Mn and Co at 400 eV": 12.33, "Mn_pv and Co_pv at 400 eV": 53.82, "Mn_sv_GW and Co_sv_GW at 900 eV": 74.51}, "error_in_%": {"Mn and Co at 400 eV": -76.2, "Mn_pv and Co_pv at 400 eV": 3.9, "Mn_sv_GW and Co_sv_GW at 900 eV": 43.9}}, {"distance_Å": 1.1, "all_electrons_eV": 26.57, "VASP_eV": {"Mn and Co at 400 eV": 4.332, "Mn_pv and Co_pv at 400 eV": 26.03, "Mn_sv_GW and Co_sv_GW at 900 eV": 35.47}, "error_in_%": {"Mn and Co at 400 eV": -83.7, "Mn_pv and Co_pv at 400 eV": -2.0, "Mn_sv_GW and Co_sv_GW at 900 eV": 33.5}}, {"distance_Å": 1.2, "all_electrons_eV": 12.28, "VASP_eV": {"Mn and Co at 400 eV": 0.785, "Mn_pv and Co_pv at 400 eV": 12.97, "Mn_sv_GW and Co_sv_GW at 900 eV": 15.71}, "error_in_%": {"Mn and Co at 400 eV": -93.6, "Mn_pv and Co_pv at 400 eV": 5.6, "Mn_sv_GW and Co_sv_GW at 900 eV": 27.9}}, {"distance_Å": 1.3, "all_electrons_eV": 4.412, "VASP_eV": {"Mn and Co at 400 eV": -0.78, "Mn_pv and Co_pv at 400 eV": 6.435, "Mn_sv_GW and Co_sv_GW at 900 eV": 5.7}, "error_in_%": {"Mn and Co at 400 eV": -117.7, "Mn_pv and Co_pv at 400 eV": 45.8, "Mn_sv_GW and Co_sv_GW at 900 eV": 29.2}}, {"distance_Å": 1.4, "all_electrons_eV": 0.102, "VASP_eV": {"Mn and Co at 400 eV": -1.935, "Mn_pv and Co_pv at 400 eV": 2.539, "Mn_sv_GW and Co_sv_GW at 900 eV": 0.612}}, {"distance_Å": 1.5, "all_electrons_eV": -2.257, "VASP_eV": {"Mn and Co at 400 eV": -2.946, "Mn_pv and Co_pv at 400 eV": -0.168, "Mn_sv_GW and Co_sv_GW at 900 eV": -2.023}}, {"distance_Å": 1.6, "all_electrons_eV": -3.511, "VASP_eV": {"Mn and Co at 400 eV": -3.698, "Mn_pv and Co_pv at 400 eV": -2.104, "Mn_sv_GW and Co_sv_GW at 900 eV": -3.383}}, {"distance_Å": 1.8, "all_electrons_eV": -4.312, "VASP_eV": {"Mn and Co at 400 eV": -4.297, "Mn_pv and Co_pv at 400 eV": -3.946, "Mn_sv_GW and Co_sv_GW at 900 eV": -4.258}}, {"distance_Å": 2.0, "all_electrons_eV": null, "VASP_eV": {"Mn and Co at 400 eV": -4.068, "Mn_pv and Co_pv at 400 eV": -4.009, "Mn_sv_GW and Co_sv_GW at 900 eV": -4.063}}, {"distance_Å": 2.2, "all_electrons_eV": null, "VASP_eV": {"Mn and Co at 400 eV": -3.522, "Mn_pv and Co_pv at 400 eV": -3.509, "Mn_sv_GW and Co_sv_GW at 900 eV": -3.524}}]}, "notes_on_the_results": {"doubts": ["At 1.4, 1.5, 1.6, 1.8 Å a coupled-cluster amplitude is over 0.25, so one determinant describes the pair poorly, and MP2 and CCSD(T) are less sure there.", "At 1.1, 1.2, 1.3, 1.4, 1.5, 1.6 Å MP2 is over 1.5 eV and over 10% from CCSD(T), so its second order isn't enough there."]}, "run_times": ["a free atom's levels in PySCF, in r²SCAN and then Hartree–Fock, to choose its frozen core, 2 runs (1 atoms): 7 s each on 16 vCPUs (AMD EPYC).", "all-electron runs of a free atom in PySCF: a search of its configurations in r²SCAN, and then LDA, PBE0, ωB97M-V, Hartree–Fock, MP2 and CCSD(T), 2 runs (1 atoms): 37 to 148 s each on 16 vCPUs (AMD EPYC).", "all-electron runs of the pair at each distance in PySCF: a search of its configurations in r²SCAN, and then LDA, PBE0, ωB97M-V, Hartree–Fock, MP2 and CCSD(T) (2 atoms): 8,488 s on 32 vCPUs (AMD EPYC).", "a search of the pair's configurations, in all-electron Hartree–Fock in PySCF (2 atoms): 2,519 s on 16 vCPUs (Intel Xeon).", "all-electron runs of a free atom in PySCF, from each high-spin filling of its s and d orbitals: r²SCAN, LDA, PBE0, ωB97M-V, Hartree–Fock, MP2 and CCSD(T), 2 runs (1 atoms): 79 to 153 s each on 16 vCPUs (Intel Xeon).", "all-electron r²SCAN single points without spin in PySCF, of the pair and its atoms (2 atoms): 184 s on 16 vCPUs (AMD EPYC)."]}